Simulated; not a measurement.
{"formula": "HfTaMoO6", "space_group": "P-31c", "property": "refractive index and optical absorption", "method": {"name": "r²SCAN+U by independent particles, moved to HSE06's gap, without excitons, local fields, phonons or spin–orbit coupling", "program": "dft", "known_error": "We have no test on magnets, and in our tests on 54 other crystals with direct gaps over 1.2 eV, it missed the refractive index measured below the gap by 3% on average."}, "notes": ["In a magnet one shift for all transitions is crude, and those within an ion's own shell, which colour many such crystals, are missing.", "Spin–orbit coupling, which is left out, may change the gap and this spectrum.", "The onsets share the error of HSE06's gap. In our one test on a magnet of a 4d or 5d metal HSE06's gap was about 2 eV wider than the measured one, and in 44 magnetic insulators of 3d metals it missed by 0.7 eV on average.", "Coordinates of k are in the reciprocal axes of the conventional cell.", "The remaining notes are on the crystal's structure and ground state.", "The gap in r²SCAN+U may be too narrow, but a U on Mo or W can also open a gap in a crystal that is really a metal.", "r²SCAN+U can choose the wrong magnetic order, or give one to a crystal that really has none."], "caution": "Some of these results are doubtful; see the notes after them.", "structure": {"cell": {"a": 5.299, "c": 8.934}, "sites": [["Hf", "2c", "1/3", "2/3", 0.25], ["Ta", "2d", "2/3", "1/3", 0.25], ["Mo", "2b", 0, 0, 0], ["O", "12i", 0.0133, 0.3512, 0.6315]], "relaxed_in": "r²SCAN+U (U = 2.7 eV on Mo)", "starting_structure": "a calculated one from the Alexandria database"}, "values": {"refractive_index_at_long_wavelengths": 2.26, "electronic_permittivity": 5.11, "refractive_index_at_589_nm": 2.36, "refractive_index_at_589_nm_by_polarisation": {"across c": 2.4, "along c": 2.26}, "birefringence_at_long_wavelengths": 0.133, "birefringence_at_589_nm": 0.142, "abbe_number": 16, "onset_of_direct_absorption_at_1_per_μm_eV": 3.1, "onset_above_band_gap_eV": 0.07, "onset_of_direct_absorption_at_10_per_μm_eV": 3.37, "direct_absorption_at_589_nm_per_μm": 0, "efficiency_of_an_ideal_solar_cell_0.5_μm_thick_by_direct_absorption_percent": 3.4}, "ground_state": {"method": "r²SCAN+U", "program": "dft", "energy_above_hull_meV_per_atom": 101, "magnetic_order": "antiferromagnetic"}, "notes_on_the_results": {"notes": ["Every transition is moved up by 0.06 eV, which makes the least direct gap 3.09 eV, as in HSE06. The band gap in HSE06 is 3.03 eV, and without phonons nothing is absorbed between the two.", "The transition across r²SCAN+U's least direct gap, at a point near k = (0.35, −0.15, 0.36), is weak: its Kane energy 2|p|²/m is 0.15 eV, as a mean over polarisations (0.17 across c and 0.11 along c). The first transition at that point whose mean Kane energy is 1 eV or more lies 2.45 eV higher.", "The polarisations' onsets lie close together: their spread, from where one reaches 1 per μm to where all do, is 0.01 eV.", "Up to 10 eV, the mean ε₂, smoothed, has peaks of 2.1 at 4.0 eV, 6.6 at 6.1 eV and 4.9 at 7.7 eV.", "Sunlight (AM1.5G) offers 1.7 mA/cm² above the band gap of 3.03 eV, of which a film 500 nm thick on a mirror, with no reflection at its front, absorbs 1.3. With only the radiative loss of a perfect absorber with that gap, a film's efficiency would be 3.4%.", "HSE06 can hold up moments and open a false gap in a compound of a 4d or 5d metal that is really a metal, as many ruthenates and molybdates are."]}, "run_times": {"this_property": ["HSE06 single point with band energies (18 atoms, 48 k-points, bands at 3 k-points, spin-polarised): 2.6 min on 16 vCPUs (Intel Xeon).", "PBEsol+U single point (18 atoms, 18 k-points, spin-polarised): 17 s on 4 vCPUs (Intel Xeon).", "HSE06 single point (18 atoms, 48 k-points, spin-polarised): 70 s on 16 vCPUs (AMD EPYC).", "r²SCAN+U single point with independent-particle optics, 2 runs (18 atoms, 245 k-points, spin-polarised): 40 s (1 k-point for the optics, 58 empty bands) and 18 min (80 empty bands) on 16 vCPUs.", "Together these used 6.0 vCPU-hours."]}}